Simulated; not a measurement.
{"formula": "Ba6SrZr(BO3)6", "space_group": "R-3", "property": "band gap", "method": {"name": "HSE06, without phonons or spin–orbit coupling, but for the values that name the coupling", "program": "dft"}, "notes": ["HSE06's band edges were sought on its k-mesh, at points where the ground state's bands lie at or near their edges, and where its own levels pointed to a narrower gap. So a place that symmetry doesn't fix is usually taken from those bands, and is only rough.", "Coordinates of k are in the reciprocal axes of the conventional cell."], "values": {"band_gap_eV": 5.88, "gap_type": "indirect", "valence_top_at": "near k = (0.05, 0.6, 0.24)", "conduction_bottom_at": "Γ", "least_direct_gap_eV": 5.93, "least_direct_gap_at": "zone-boundary point k = (0, 1, 0.5)", "band_gap_with_spin_orbit_eV": 5.87}, "structure": {"cell": {"a": 12.982, "c": 9.627}, "sites": [["Ba", "18f", 0.0371, 0.4678, 0.3092], ["Sr", "3a", 0, 0, 0], ["Zr", "3b", 0, 0, 0.5], ["B", "18f", 0.0596, 0.1925, 0.2433], ["O", "18f", 0.0092, 0.2575, 0.1995], ["O", "18f", 0.0377, 0.8692, 0.1605], ["O", "18f", 0.0423, 0.1517, 0.3822]], "relaxed_in": "r²SCAN", "starting_structure": "a calculated one from the Materials Cloud three-dimensional crystals database, as copied in the data set Massive Atomic Diversity"}, "ground_state": {"method": "r²SCAN", "program": "dft", "energy_above_hull_meV_per_atom": 0, "band_gap_eV": 4.69, "magnetic_order": "none"}, "notes_on_the_results": {"notes": ["The gap with spin–orbit coupling is HSE06's, less the 0.01 eV that the coupling takes from the gap in r²SCAN on this structure."], "on_the_method": {"known_error": "In our tests on crystals other than halides to which it gave 4 to 6 eV, HSE06 missed 14 measured band gaps by 0.4 eV on average, nearly always too narrow, and 28 edges of absorption by as much, either way."}}, "run_times": {"this_property": ["HSE06 single point with band energies (32 atoms, 3×3×3 k-mesh, bands at 2 k-points): 29 s on 16 vCPUs (AMD EPYC).", "r²SCAN+SOC single point with band energies (32 atoms, 3×3×3 k-mesh, with a search for the band edges over many further k-points): 26 s on 16 vCPUs (AMD EPYC).", "Together these used 15 vCPU-minutes.", "Of these, the runs added for a study of the band edges with spin–orbit coupling (methods run: r²SCAN+SOC) used 6.9 vCPU-minutes.", "A calculation may also rest on runs that weren't added for it."]}}